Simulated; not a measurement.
{"material": "amorphous SiO₂/largely crystalline HfO₂ with an oxide layer of 75% Pa and 25% Nb", "family": "dipole layers between amorphous silica and largely crystalline hafnia", "design": {"dopant": "Nb", "codopant": "Pa", "share": 75}, "added_cations_1e14_per_cm2": {"Nb": 1.81, "Pa": 5.44}, "method": "Learned potentials made this structure. NEP89 quenched the two films, and PET-MAD relaxed them, and then, with every mass set to 25 u, melted the middle of the stack at 5000 K, held it at 3200 K for 4.5 ps, cooled it to 1400 K in 9 ps and then to 100 K, and relaxed it. r²SCAN at 500 eV (PAW, Γ point, dipole correction) then relaxed it for up to 12 steps, towards 0.12 eV/Å. Atoms tagged 0 stayed where the potentials put them, and those tagged 2 moved as one body. The undoped stacks' and crystalline oxides' values were calculated beforehand in the DFT code, with the same PAW files. A threshold shift is the vacuum step of a blank, which is the same stack with a layer of HfO₂, less this stack's.", "check_against_measurements": "This method missed its check: for six elements, differences between mean shifts were 0.32 V off, where 0.25 was allowed and predicting no change gives 0.44. That supports a large change's direction, and not its size. The other quantities are unchecked. No measured shift was compared for Nb. No measured shift was compared for Pa.", "limits": "There is no silicon channel, gate metal or fixed charge, and the layer was put at the interface by hand. The potentials have no explicit long-range electrostatics. PET-MAD's energies favour large dipoles more than r²SCAN's do, so it probably exaggerates differences between layers. The slab's free faces can set its gap. The melt's height is fixed by an assumed volume for each oxide, which the added thickness mostly repeats.", "note": "This is one small glass. Its step scatters from glass to glass by 0.6 to 1.2 V, depending on the layer, so only the mean of many is a prediction. A state's shares are as the DFT code divides it among the atoms, and another division would give other shares.", "zero_of_the_shifts": "The blank only adds HfO₂ to HfO₂, which should shift nothing, yet its vacuum step lies 0.26 ± 0.05 V from that of the stack with no layer, for an unknown cause. So the zero of these shifts is unsure by about that much, and those from the blank were mostly more negative than the measured ones. This layer's mean shift is negative from the blank and positive from the stack with no layer, so the calculation doesn't show which way it moves a threshold.", "threshold_shift_of_all_cells_V": {"mean": -0.155, "standard_error": 0.06, "cells": 128, "mean_from_the_stack_with_no_layer": 0.11}, "r2SCAN": {"vacuum_step_hafnia_less_silica_eV": -0.952, "slab_gap_eV": 2.486, "highest_filled_state_shares": {"Si": 0.0, "O": 0.95, "Hf": 0.05, "Pa": 0.0, "Nb": 0.0}, "lowest_empty_state_shares": {"Si": 0.0, "O": 0.11, "Hf": 0.0, "Pa": 0.88, "Nb": 0.01}, "threshold_shift_V": -0.452, "largest_force_left_eV_per_angstrom": 0.107, "dopants": {"Nb": {"effective_coordination_number": 4.09, "oxygen_bond_angstrom": 1.882, "share_of_its_oxygens_on_Si": 0.0, "share_of_its_oxygens_on_Hf": 0.89}, "Pa": {"effective_coordination_number": 5.51, "oxygen_bond_angstrom": 2.181, "share_of_its_oxygens_on_Si": 0.27, "share_of_its_oxygens_on_Hf": 0.5}}, "Si_O_Si_bridges": 44, "oxygens_on_one_Si": 8, "O_O_bonds": 0}, "structure_from_the_learned_potentials": {"cell_angstrom": [10.5, 10.5, 30.0], "elements": "Si O Si O O Si Si O Si O O O O Si O Si O O O O Si O Si O O Si Si Si O O O O Si O O Si O O O Si O O O Si O Si O O O O O O O Si Si O O O O O O O Si Si Si O Si O O Si O O O Hf O O O Hf Hf O Hf O O O O O O O O O O Hf O O O Hf O O O Hf O O O O O Hf O O O Hf O Hf O Hf Hf O Hf O O O O O Hf Hf O Hf Hf O O O Hf O Hf Hf O O Hf O O O Hf O Hf Hf O O O O O O O O O O Pa O O Pa O O Pa Pa O O Nb Pa O Pa O O O Nb", "tags": "0000110001101111111110100001111010101101010011010100110011100000000011001221112122121221222111111121221122212212212212111222111122122112212221111111111111111111111111111111", "positions_angstrom": [[4.75, 7.036, 8.764], [2.42, 5.132, 6.018], [0.911, 1.338, 6.283], [9.968, 1.146, 5.514], [3.544, 10.08, 11.35], [7.139, 5.496, 9.375], [4.015, 5.354, 6.396], [6.361, 6.863, 8.974], [9.177, 10.267, 5.947], [10.21, 8.355, 9.883], [6.13, 0.339, 12.368], [8.077, 5.046, 8.117], [9.009, 4.011, 12.255], [3.82, 1.133, 10.791], [6.038, 4.363, 9.785], [9.897, 9.691, 10.791], [3.381, 4.5, 10.171], [8.777, 2.83, 17.392], [4.374, 0.846, 9.3], [2.155, 8.764, 9.525], [1.921, 4.728, 9.497], [4.184, 5.686, 8.005], [3.084, 8.541, 10.839], [8.884, 2.545, 8.229], [4.571, 6.675, 5.608], [6.017, 2.934, 6.371], [1.333, 4.062, 6.612], [7.431, 0.499, 11.448], [2.351, 1.791, 11.19], [8.4, 1.484, 12.327], [2.32, 7.852, 12.089], [9.097, 10.41, 7.587], [1.534, 3.132, 11.763], [2.568, 8.235, 5.627], [4.75, 2.446, 11.199], [8.727, 3.839, 7.256], [0.466, 9.865, 12.029], [6.97, 1.061, 9.95], [7.56, 3.459, 6.166], [5.981, 4.743, 13.466], [10.188, 4.301, 6.618], [0.374, 2.277, 12.54], [1.618, 2.688, 5.777], [0.97, 7.788, 8.98], [1.387, 6.24, 9.231], [9.304, 2.632, 12.984], [4.386, 8.223, 7.704], [3.762, 0.987, 13.728], [6.209, 0.022, 7.623], [8.325, 9.648, 11.239], [0.701, 8.116, 7.445], [10.209, 9.089, 5.426], [0.924, 4.014, 10.567], [4.811, 4.041, 10.797], [6.171, 10.5, 5.993], [0.667, 1.459, 7.883], [8.03, 5.821, 10.65], [2.327, 4.006, 12.856], [4.218, 7.512, 10.232], [5.818, 1.536, 5.531], [7.659, 10.104, 5.417], [1.819, 3.884, 8.133], [4.148, 8.184, 6.081], [5.887, 1.155, 8.732], [1.2, 8.951, 6.141], [4.926, 4.071, 5.978], [9.696, 1.158, 8.473], [5.078, 9.391, 5.492], [9.428, 0.361, 17.268], [8.53, 5.541, 12.152], [1.77, 10.483, 6.153], [5.759, 2.565, 7.942], [3.688, 2.763, 19.096], [4.269, 2.484, 24.159], [0.269, 9.488, 22.571], [5.834, 4.132, 20.717], [2.321, 0.564, 17.03], [5.591, 9.307, 20.38], [6.935, 7.734, 23.056], [10.019, 6.304, 14.848], [4.272, 5.982, 24.158], [3.126, 0.734, 24.581], [4.91, 5.092, 14.638], [5.568, 7.732, 24.528], [3.601, 5.648, 19.652], [0.271, 5.986, 22.57], [5.52, 9.486, 22.572], [7.069, 0.39, 15.158], [0.316, 4.234, 24.525], [8.045, 2.484, 22.767], [8.047, 5.984, 22.765], [2.037, 4.412, 18.938], [9.295, 8.454, 19.527], [4.918, 2.414, 15.835], [0.382, 8.336, 16.515], [5.501, 6.172, 20.406], [5.639, 7.617, 18.868], [9.653, 0.677, 20.223], [8.376, 4.234, 24.578], [0.211, 6.218, 16.701], [5.517, 2.485, 22.572], [3.127, 7.735, 24.58], [6.458, 4.434, 17.49], [1.458, 7.807, 20.898], [0.266, 2.483, 22.568], [9.521, 2.483, 24.155], [3.125, 4.235, 24.583], [3.43, 4.358, 17.143], [5.567, 4.233, 24.528], [9.524, 9.483, 24.159], [6.648, 0.792, 20.912], [9.52, 5.983, 24.156], [0.319, 0.735, 24.528], [8.427, 4.472, 18.626], [1.684, 4.234, 23.055], [2.797, 9.485, 22.768], [2.506, 0.892, 19.11], [5.52, 5.984, 22.571], [1.679, 3.907, 20.882], [3.329, 8.27, 17.454], [10.359, 4.402, 19.262], [8.378, 0.736, 24.583], [4.271, 9.484, 24.157], [6.934, 0.734, 23.057], [4.156, 7.936, 20.81], [0.217, 9.363, 20.435], [7.699, 7.663, 18.607], [4.202, 0.358, 20.056], [2.794, 2.485, 22.77], [2.798, 5.983, 22.768], [5.21, 2.267, 20.502], [5.567, 0.736, 24.53], [1.684, 0.733, 23.053], [2.787, 7.541, 19.391], [6.837, 7.834, 21.029], [8.046, 9.484, 22.774], [1.686, 7.734, 23.054], [2.269, 9.153, 14.719], [8.377, 7.731, 24.582], [0.318, 7.735, 24.526], [6.933, 4.234, 23.054], [6.069, 2.047, 18.609], [5.779, 1.387, 14.073], [0.043, 2.663, 20.463], [0.157, 0.382, 14.871], [9.339, 2.711, 14.587], [7.302, 5.695, 13.233], [6.979, 9.729, 18.843], [1.511, 0.842, 20.874], [8.497, 2.92, 20.031], [5.083, 4.9, 12.113], [2.042, 6.23, 15.041], [8.982, 6.158, 17.621], [1.643, 9.471, 18.927], [0.67, 7.412, 13.549], [1.523, 6.308, 18.301], [9.937, 0.617, 9.96], [8.771, 9.602, 15.536], [1.101, 2.336, 18.662], [6.423, 3.19, 13.628], [0.038, 2.231, 16.31], [1.813, 0.44, 13.495], [7.397, 5.857, 19.614], [9.869, 6.441, 12.237], [2.052, 9.243, 16.637], [2.896, 4.334, 14.971], [0.824, 4.27, 16.579], [8.037, 1.036, 18.909], [1.822, 2.394, 14.994], [9.431, 8.679, 13.845], [7.781, 8.27, 16.66], [5.065, 3.312, 17.424]]}, "structure_after_r2SCAN": {"cell_angstrom": [10.5, 10.5, 30.0], "elements": "Si O Si O O Si Si O Si O O O O Si O Si O O O O Si O Si O O Si Si Si O O O O Si O O Si O O O Si O O O Si O Si O O O O O O O Si Si O O O O O O O Si Si Si O Si O O Si O O O Hf O O O Hf Hf O Hf O O O O O O O O O O Hf O O O Hf O O O Hf O O O O O Hf O O O Hf O Hf O Hf Hf O Hf O O O O O Hf Hf O Hf Hf O O O Hf O Hf Hf O O Hf O O O Hf O Hf Hf O O O O O O O O O O Pa O O Pa O O Pa Pa O O Nb Pa O Pa O O O Nb", "tags": "0000110001101111111110100001111010101101010011010100110011100000000011001221112122121221222111111121221122212212212212111222111122122112212221111111111111111111111111111111", "positions_angstrom": [[4.75, 7.036, 8.764], [2.42, 5.132, 6.018], [0.911, 1.338, 6.283], [9.968, 1.146, 5.514], [3.49, 10.02, 11.363], [7.111, 5.476, 9.363], [4.015, 5.354, 6.396], [6.361, 6.863, 8.974], [9.177, 10.267, 5.947], [10.195, 8.332, 9.857], [6.043, 0.259, 12.213], [8.077, 5.046, 8.117], [8.965, 3.892, 12.222], [3.841, 1.081, 10.832], [5.981, 4.358, 9.741], [9.876, 9.657, 10.761], [3.345, 4.499, 10.198], [8.731, 2.514, 17.315], [4.401, 0.804, 9.342], [2.157, 8.758, 9.505], [1.895, 4.714, 9.504], [4.184, 5.686, 8.005], [3.063, 8.492, 10.826], [8.884, 2.545, 8.229], [4.571, 6.675, 5.608], [6.017, 2.934, 6.371], [1.333, 4.062, 6.612], [7.399, 0.43, 11.375], [2.354, 1.73, 11.228], [8.344, 1.374, 12.319], [2.28, 7.721, 12.012], [9.097, 10.41, 7.587], [1.486, 3.059, 11.74], [2.568, 8.235, 5.627], [4.725, 2.44, 11.2], [8.727, 3.839, 7.256], [0.455, 9.819, 11.99], [7.012, 1.072, 9.907], [7.56, 3.459, 6.166], [5.98, 4.612, 13.452], [10.188, 4.301, 6.618], [0.328, 2.174, 12.492], [1.618, 2.688, 5.777], [0.97, 7.788, 8.98], [1.369, 6.231, 9.252], [9.261, 2.52, 12.958], [4.386, 8.223, 7.704], [3.757, 0.88, 13.652], [6.209, 0.022, 7.623], [8.298, 9.581, 11.191], [0.701, 8.116, 7.445], [10.209, 9.089, 5.426], [0.894, 3.947, 10.541], [4.787, 4.028, 10.782], [6.171, 10.5, 5.993], [0.667, 1.459, 7.883], [7.955, 5.744, 10.679], [2.233, 3.962, 12.852], [4.218, 7.493, 10.23], [5.818, 1.536, 5.531], [7.659, 10.104, 5.417], [1.819, 3.884, 8.133], [4.148, 8.184, 6.081], [5.887, 1.155, 8.732], [1.2, 8.951, 6.141], [4.926, 4.071, 5.978], [9.696, 1.158, 8.473], [5.078, 9.391, 5.492], [9.367, 0.083, 17.148], [8.508, 5.434, 12.151], [1.77, 10.483, 6.153], [5.759, 2.565, 7.942], [3.624, 2.438, 18.977], [4.228, 2.162, 24.024], [0.228, 9.166, 22.436], [5.733, 3.801, 20.518], [2.311, 0.291, 16.89], [5.521, 8.979, 20.268], [6.894, 7.412, 22.922], [10.089, 5.899, 14.693], [4.231, 5.661, 24.023], [3.085, 0.413, 24.446], [4.874, 4.86, 14.625], [5.527, 7.41, 24.394], [3.526, 5.349, 19.521], [0.23, 5.664, 22.436], [5.478, 9.165, 22.438], [7.044, 0.141, 14.991], [0.275, 3.912, 24.391], [8.004, 2.162, 22.633], [8.006, 5.662, 22.631], [1.972, 4.116, 18.824], [9.235, 8.185, 19.391], [4.897, 2.176, 15.752], [0.32, 8.029, 16.314], [5.426, 5.85, 20.279], [5.569, 7.286, 18.734], [9.597, 0.374, 20.101], [8.334, 3.912, 24.444], [0.137, 5.952, 16.607], [5.476, 2.163, 22.437], [3.086, 7.413, 24.445], [6.439, 4.135, 17.399], [1.415, 7.513, 20.741], [0.225, 2.161, 22.433], [9.48, 2.161, 24.021], [3.084, 3.913, 24.449], [3.423, 4.076, 17.073], [5.526, 3.911, 24.393], [9.482, 9.161, 24.024], [6.603, 0.469, 20.772], [9.479, 5.661, 24.021], [0.278, 0.413, 24.393], [8.366, 4.158, 18.56], [1.643, 3.912, 22.92], [2.756, 9.163, 22.634], [2.459, 0.582, 18.971], [5.478, 5.662, 22.436], [1.635, 3.577, 20.746], [3.251, 7.979, 17.27], [10.306, 4.091, 19.153], [8.336, 0.414, 24.448], [4.23, 9.162, 24.023], [6.893, 0.412, 22.923], [4.091, 7.609, 20.675], [0.177, 9.055, 20.304], [7.63, 7.359, 18.501], [4.143, 0.031, 19.904], [2.753, 2.163, 22.635], [2.757, 5.661, 22.634], [5.132, 1.933, 20.389], [5.526, 0.414, 24.395], [1.643, 0.412, 22.919], [2.735, 7.241, 19.239], [6.792, 7.526, 20.884], [8.005, 9.163, 22.64], [1.645, 7.412, 22.92], [2.218, 8.992, 14.574], [8.336, 7.41, 24.448], [0.277, 7.414, 24.392], [6.892, 3.912, 22.92], [6.034, 1.726, 18.509], [5.765, 1.241, 13.988], [-0.009, 2.343, 20.353], [0.147, 0.176, 14.868], [9.306, 2.541, 14.563], [7.31, 5.573, 13.277], [6.887, 9.412, 18.718], [1.461, 0.527, 20.726], [8.433, 2.583, 19.927], [5.1, 4.865, 12.105], [2.086, 6.033, 15.003], [8.912, 5.824, 17.502], [1.554, 9.18, 18.748], [0.721, 7.134, 13.505], [1.45, 6.017, 18.192], [9.924, 0.6, 9.958], [8.733, 9.361, 15.418], [1.032, 2.021, 18.513], [6.42, 3.05, 13.559], [-0.005, 1.985, 16.274], [1.791, 0.344, 13.446], [7.346, 5.553, 19.522], [9.873, 6.307, 12.159], [1.99, 8.981, 16.492], [2.867, 4.122, 14.956], [0.869, 4.009, 16.491], [7.97, 0.683, 18.83], [1.762, 2.18, 14.885], [9.527, 8.418, 13.805], [7.807, 8.003, 16.558], [5.046, 3.02, 17.368]]}, "run_times": ["melt and quench of 2 cells with the learned potential PET-MAD, 64 runs (172 atoms): 2,257 to 5,533 s each on 4 vCPUs (AMD EPYC, Intel Xeon).", "r²SCAN relaxation, 128 runs (172 atoms): 308 to 2,374 s each on 16 vCPUs (AMD EPYC, Intel Xeon).", "HSE06 single point, 4 runs (172 atoms): 555 to 691 s each on 16 vCPUs (AMD EPYC)."]}